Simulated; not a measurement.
{"formula": "Cs2CdSn", "space_group": "Cmcm", "property": "relaxed structure and formation energy", "method": {"name": "r²SCAN", "program": "dft", "known_error": "On alloys and other crystals with few anions or none in our tests, it missed measured formation enthalpies by 0.05 eV per atom and volumes by 1.5% on average. Its competing phases and elements may have used any of our builds. Put on one zero, their energies agreed within 0.13 meV per atom in nine of ten, but about one magnetic run in fifty ended in another state."}, "notes": ["A learned potential took the relaxation's first steps, and DFT finished it. No distortion of lower symmetry was looked for, except any that an order of spins or orbitals brings, so the crystal may be unstable against one.", "The values with spin–orbit coupling rest on a further run, with no atom moved. All the others leave it out.", "The hull is built from a list of measured and predicted phases of these elements, in the same method. Most of those were relaxed by a learned potential and then loosely by DFT, which in a few left the potential's cell as it was.", "The formation energy is relative to bcc Cs, hcp Cd and grey Sn."], "caution": "Some of these results are doubtful; see the notes after them.", "values": {"formation_energy_eV_per_atom": -0.301, "energy_above_hull_meV_per_atom": 0, "cohesive_energy_eV_per_atom": 1.72, "band_gap_eV": 0.46, "gap_is_direct": true, "least_direct_gap_eV": 0.46, "density_g_per_cm3": 4.41, "volume_Å3_per_atom": 46.82, "magnetic_order": "none", "formation_energy_with_spin_orbit_eV_per_atom": -0.303, "band_gap_with_spin_orbit_eV": 0.46, "least_direct_gap_with_spin_orbit_eV": 0.46, "dimensions_of_bonding": 3, "is_polar": false, "nearest_neighbours_Å": {"Cd–Sn": 2.77, "Cs–Cs": 4.05}, "neighbours": {"Cs": "7 Cs at 4.05 to 4.84 Å, 4 Cd (2 at 4.10 and 2 at 4.58 Å) and 4 Sn (1 at 4.10, 1 at 4.11 and 2 at 4.17 Å)", "Cd": "2 Sn at 2.77 Å (180° apart), 2 Cd at 3.52 Å and 8 Cs (4 at 4.10 and 4 at 4.58 Å)", "Sn": "2 Cd at 2.77 Å (79° apart) and 8 Cs (2 at 4.10, 2 at 4.11 and 4 at 4.17 Å)"}, "lowest_mixture_of_other_formulas": [{"formula": "CsSn", "space_group": "P-43n", "share_of_atoms": 0.5, "formation_energy_eV_per_atom": -0.419, "structure_is_from": "the Materials Project"}, {"formula": "Cs2Cd3", "space_group": "P-3m1", "share_of_atoms": 0.417, "formation_energy_eV_per_atom": -0.082, "structure_is_from": "Alexandria"}, {"formula": "Cs", "share_of_atoms": 0.083}], "energy_above_that_mixture_meV_per_atom": -57}, "structure": {"cell": {"a": 12.085, "b": 8.813, "c": 7.034}, "sites": [["Cs", "8g", 0.1674, 0.3516, 0.25], ["Cd", "4a", 0, 0, 0], ["Sn", "4c", 0, 0.757, 0.25]], "relaxed_in": "r²SCAN", "before_relaxation": {"source": "a calculated one from the Open Quantum Materials Database", "space_group": "Cmcm", "cell": {"a": 12.077, "b": 8.843, "c": 7.104}, "sites": [["Cs", "8g", 0.1692, 0.351, 0.25], ["Cd", "4a", 0, 0, 0], ["Sn", "4c", 0, 0.7538, 0.25]]}}, "notes_on_the_results": {"notes": ["With a gap as narrow as this crystal's, r²SCAN can put the wrong valley lowest, as it does in Ge.", "Learned potentials relaxed some other structures of this formula and put them higher, and DFT didn't calculate them. The nearest is in space group P6_3/mmc, and is estimated to lie about 90 meV per atom higher.", "The relaxed crystal is itself among the listed phases, one built by analogy with a form of K₂CdSn.", "No moments survive from a start with parallel spins.", "The band gap is direct, at Γ.", "In r²SCAN, a gap as narrow as this crystal's is often half the real one, or less."]}, "run_times": {"relaxation_and_ground_state": ["The learned potential PET-MAD, first guess at the structure, which DFT may not use (8 atoms): 12 s on 4 vCPUs (AMD EPYC).", "r²SCAN single point, 3 runs (8 atoms): from 13 s (36 k-points) to 22 s (128 k-points) on 4 vCPUs (Intel Xeon), summing to 49 s.", "r²SCAN relaxation (8 atoms, 60 k-points, 5 steps): 23 s on 4 vCPUs (Intel Xeon).", "r²SCAN relaxation (8 atoms, 120 k-points, 2 steps): 8 s on 16 vCPUs (AMD EPYC).", "r²SCAN single point with band energies, 2 runs (8 atoms, 72 k-points): 13 s (bands at 63 k-points) and 18 s (bands at 4 k-points) on 4 vCPUs.", "r²SCAN+SOC single point with band energies (8 atoms, 36 k-points, bands at 10 k-points): 9 s on 16 vCPUs (AMD EPYC).", "Together these used 12 vCPU-minutes."]}}